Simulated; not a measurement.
{"formula": "CdGa2SnAs4", "space_group": "I-42m", "property": "orbital make-up of the electronic states", "method": {"name": "r²SCAN+rVV10, with Löwdin's projections of the states", "program": "our DFT code", "known_error": "In our tests on 61 crystals, our DFT code and VASP agreed within 0.05 eV on a centre and 1 point on a share nine times in ten, but another choice of orbitals often changes a share by 10 to 60% of itself, and typically moves a centre by 0.1 eV, or by 0.3 for an early metal's d and 0.7 for a metal's p."}, "notes": ["Our DFT code projects the states on free atoms' orbitals, made orthogonal by Löwdin's method, and our own script averages over energy, so counts and shares are approximate.", "A shell's centre is the mean energy of the middle 80% of its filled states, over all its element's atoms, and its marks are the means around their 10% and 90% points. Its count includes its share of the bonds, so a formally empty shell has one too.", "In our tests against measurement (in arXiv:1505.05245 and arXiv:2007.11150), r²SCAN put the d states of Zn and Cd 1.6 to 3.2 eV too high.", "Energies are from the valence-band top, and states are counted down to −17 eV. A shell may have gaps between its marks, so its centre is a mean and needn't be a level. Weight in a distant band can pull a mark far out, and the centre too.", "The shares of the highest filled and the lowest empty state are means over any states that are degenerate with them. Those within 0.3 eV can differ, since a flatter band nearby can outweigh that state.", "The rest of the states lies in shells that aren't named, such as most elements' outer s, or in no orbital, as between the atoms. Most metals' empty p shells aren't projected on, so their neighbours' counts and shares take in part of that weight.", "These states are calculated without spin–orbit coupling, which would split Sn 5p.", "The remaining notes are on the crystal's structure and ground state.", "The ground state's two gaps alone don't show whether spin–orbit coupling has inverted the bands.", "With spin–orbit coupling a gap in r²SCAN+rVV10 is usually too narrow, unless the bands are inverted, so it needn't be nearer the real one than the gap without."], "caution": "Some of these results are doubtful; see the notes after them.", "structure": {"cell": {"a": 5.852, "c": 11.732}, "sites": [["Cd", "2a", 0, 0, 0], ["Ga", "4d", 0, 0.5, 0.25], ["Sn", "2b", 0, 0, 0.5], ["As", "8i", 0.2502, 0.2502, 0.1346]], "relaxed_in": "r²SCAN+rVV10", "starting_structure": "a calculated one from the Alexandria database"}, "values": {"filled_shells": {"Cd 4d": {"electrons_per_atom": 10.0, "centre_eV": -8.51, "lower_mark_eV": -8.8, "upper_mark_eV": -8.3}, "Ga 4s": {"electrons_per_atom": 1.1, "centre_eV": -7.21, "lower_mark_eV": -12.0, "upper_mark_eV": -4.2}, "Ga 4p": {"electrons_per_atom": 1.8, "centre_eV": null, "lower_mark_eV": null, "upper_mark_eV": -1.7}, "Sn 5s": {"electrons_per_atom": 1.3, "centre_eV": -8.01, "lower_mark_eV": -12.2, "upper_mark_eV": -4.8}, "Sn 5p": {"electrons_per_atom": 2.2, "centre_eV": null, "lower_mark_eV": null, "upper_mark_eV": -1.5}, "As 4s": {"electrons_per_atom": 1.6, "centre_eV": -10.95, "lower_mark_eV": -12.3, "upper_mark_eV": -5.7}, "As 4p": {"electrons_per_atom": 3.8, "centre_eV": -2.85, "lower_mark_eV": -6.5, "upper_mark_eV": -0.9}}, "shares_within_0.3_eV_of_the_valence_band_top_percent": {"As 4p": 87, "Ga 4p": 4, "Sn 5p": 3, "Cd 4d": 2, "As 4s": 1, "the rest": 4}, "shares_within_0.3_eV_of_the_conduction_band_bottom_percent": {"Ga 4s": 31, "As 4s": 29, "As 4p": 18, "Sn 5s": 9, "Ga 4p": 1, "the rest": 12}, "shares_of_the_highest_filled_state_percent": {"As 4p": 89, "Ga 4p": 3, "Cd 4d": 2, "Sn 5p": 1, "As 4s": 1, "the rest": 4}, "shares_of_the_lowest_empty_state_percent": {"As 4s": 34, "Ga 4s": 34, "Sn 5s": 10, "As 4p": 7, "the rest": 14}}, "ground_state": {"method": "r²SCAN+rVV10", "program": "our DFT code", "energy_above_hull_meV_per_atom": 24, "magnetic_order": "none"}, "notes_on_the_results": {"notes": ["Part of Ga 4p lies far down, among the s bands, which pull its lower mark down to −11.5 eV, and can pull its centre too, which comes out at −4.87 eV, so neither is given as a value.", "Part of Sn 5p lies far down, among the s bands, which pull its lower mark down to −11.2 eV, and can pull its centre too, which comes out at −4.26 eV, so neither is given as a value.", "At the conduction-band bottom the band is so light that few k-points lie near it, so the shares within 0.3 eV of it may be off by 10 points.", "The remaining notes are on the crystal's structure and ground state.", "In r²SCAN+rVV10, a gap as narrow as this crystal's is often half the real one, or less."]}, "run_times": {"this_property": ["Our DFT code, r²SCAN+rVV10 single point with density of states (8 atoms, 6×6×6 k-mesh, 11×11×11 k-mesh for the density of states): 20 s on 16 vCPUs (AMD EPYC)."]}}